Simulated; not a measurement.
{"formula": "CuInGeSe4", "space_group": "I-4", "property": "surface energy and band edges", "of": {"face": "(0 0 1)", "terminations": ["Ge, with 2 Se at 1.20 Å beneath it as cut", "2 Se, with CuIn at 1.46 Å beneath it as cut"]}, "method": {"name": "r²SCAN+rVV10 on a slab, with HSE06 for the band edges that are marked so", "program": "dft", "known_error": "In our tests on ten faces, ionisation energies were on average 0.4 eV off in HSE06 and 0.8 in r²SCAN, and up to 1.1 and 1.7 too low (MgO), and seven faces' affinities 0.3 and 0.4 eV off on average, and up to 0.9 and 1.2; the surface energy is untested."}, "notes": ["The cut breaks 6.1 Ge–Se (2.38 Å) bonds per nm², for the two new faces together.", "The slab's two sides differ, so its energy and stress are their means, and any pair of numbers is in the order of the terminations.", "The slab is bare and stoichiometric. A learned potential (PET-OMat) chose its cut and starting positions, from which r²SCAN+rVV10 relaxed it, with its middle held. A reconstruction may have been missed.", "The remaining notes are on the crystal's structure and ground state.", "r²SCAN+rVV10 puts Cu's and Ag's filled d levels too high, so such a compound's gap is typically 0.6 to 1.1 eV too narrow, and can close."], "caution": "Some of these results are doubtful; see the notes after them.", "structure": {"cell": {"a": 5.744, "c": 10.655}, "sites": [["Cu", "2a", 0, 0, 0], ["In", "2b", 0, 0, 0.5], ["Ge", "2c", 0, 0.5, 0.25], ["Se", "8g", 0.2372, 0.232, 0.137]], "relaxed_in": "r²SCAN+rVV10", "starting_structure": "a calculated one from the Materials Project", "slab": {"atoms": 28, "thickness_A": 21.3, "surface_cell": {"a": 5.74, "b": 5.74, "gamma": 90.0}}}, "values": {"mean_surface_energy_J_per_m2": 0.62, "ionisation_energy_eV": [5.35, 5.49], "electron_affinity_eV": [4.31, 4.45], "ionisation_energy_hse06_eV": [5.7, 5.91], "electron_affinity_hse06_eV": [3.97, 4.17], "mean_tensile_surface_stress_averaged_over_directions_N_per_m": 0.8, "outer_atoms_move_out_from_slab_middle_A": [{"Ge": -0.65}, {"Se": -0.01}]}, "ground_state": {"method": "r²SCAN+rVV10", "program": "dft", "energy_above_hull_meV_per_atom": 0, "magnetic_order": "none"}, "notes_on_the_results": {"notes": ["Relaxing forms new Se–Se bonds of 2.47 Å.", "It moves Ge atoms by up to 1.5 Å, so the values are of a face that has rearranged, and may no longer end as it was cut.", "The final run, on a finer mesh than the relaxation's, leaves forces of up to 0.08 eV/Å, so the moves are rough.", "Another cut of this face gives 0.6 J/m², as the mean of its two sides."]}, "run_times": {"this_property": ["The learned potential PET-OMat, first guess at the structure, which DFT may not use (7 atoms): 10 s on 4 vCPUs (AMD EPYC).", "The learned potential PET-OMat, screening and relaxations of candidate slabs, 3 runs (at most 128 atoms): from 49 s (1 face) to 5.8 min (13 faces) on 16 vCPUs (AMD EPYC), summing to 8.1 min.", "r²SCAN+rVV10 relaxation in a fixed cell, 9 runs (cell with vacuum): from 21 s (21 atoms, 9 k-points, 5 steps) to 5.3 min (56 atoms, 21 k-points, 7 steps) on 16 vCPUs (AMD EPYC), summing to 15 min.", "r²SCAN+rVV10 single point, 22 runs: from 17 s (28 atoms, 16 k-points, cell with vacuum) to 5.0 min (56 atoms, 50 k-points, cell with vacuum) on 16 vCPUs (AMD EPYC), summing to 29 min.", "r²SCAN+rVV10 single point, 7 runs: from 15 s (7 atoms, 60 k-points) to 47 s (28 atoms, 6 k-points, cell with vacuum) on 4 vCPUs (AMD EPYC), summing to 3.0 min.", "r²SCAN+rVV10 single point with band energies, 3 runs (cell with vacuum): from 71 s (28 atoms, 16 k-points, bands at 38 k-points) to 2.4 min (56 atoms, 8 k-points, bands at 22 k-points) on 16 vCPUs (AMD EPYC), summing to 4.9 min.", "r²SCAN+rVV10 single point with band energies, 2 runs (7 atoms, bands at 1 k-point): 10 s (4×4×4 k-mesh) and 11 s (5×5×5 k-mesh) on 4 vCPUs (AMD EPYC).", "HSE06 single point with band energies (7 atoms, 5×5×5 k-mesh, bands at 2 k-points): 23 s on 16 vCPUs (AMD EPYC).", "HSE06 single point, 4 runs (cell with vacuum): from 53 s (21 atoms, 9 k-points) to 9.2 min (42 atoms, 8 k-points) on 16 vCPUs (AMD EPYC), summing to 15 min.", "Together these used 19 vCPU-hours.", "These runs were for 5 cuts of its faces together."]}}